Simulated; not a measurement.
{"formula": "NaBH4", "space_group": "P4_2/nmc", "property": "the elastic constants, and the bulk, shear and Young's moduli", "method": {"name": "small strains, starting from the crystal as relaxed in revPBE", "program": "our DFT code", "run_in": "revPBE", "as_run": ["Our DFT code strained the relaxed crystal, in revPBE."], "by_quantity": ["elastic constant C₁₁, elastic constant C₁₂, elastic constant C₁₃, elastic constant C₃₃, elastic constant C₄₄, elastic constant C₆₆: revPBE; in the model cell's axes, which needn't be the real crystal's"], "in_general": "The cell is strained slightly along each independent direction, its atoms are relaxed, and the elastic constants are read from the stresses, in the ground state's own method and magnetic order. The moduli are Hill's means for a dense polycrystal at 0 K. They say how a perfect crystal gives at first, and nothing of when it yields or breaks. Our DFT code, VASP or ABINIT gives the forces and stresses, and our own scripts fit the constants to them. Outside our DFT code they also relax the atoms, and they correct VASP's stress for its cutoff.", "caveats": ["At room temperature it is cubic, with its BH₄ ions oriented at random. This is the ordered tetragonal form that it takes when cold."]}, "notes": ["Our DFT code strained the relaxed crystal, in revPBE."], "structure": {"origin_choice": 2, "cell": {"a": 4.488, "c": 6.019}, "sites": [["Na", "2a", 0.75, 0.25, 0.75], ["B", "2b", 0.75, 0.25, 0.25], ["H", "8g", 0.25, 0.5257, 0.633]], "relaxed_in": "revPBE", "starting_structure": "a calculated one from the Materials Project"}, "values": {"bulk_modulus_in_GPa": 15, "shear_modulus_in_GPa": 7, "Young's_modulus_in_GPa": 18}, "notes_on_the_results": {"notes": ["Elastic constants in GPa (atoms relaxed under strains of about 1%, x along a and y in the plane of a and b): C₁₁ = 27.8, C₁₂ = 3.3, C₁₃ = 11.2, C₃₃ = 30.1, C₄₄ = 8.5, C₆₆ = 2.9.", "A polycrystal, by Hill's mean: bulk modulus 15.0 GPa, shear modulus 7.1 GPa, Young's modulus 18.4 GPa, Poisson's ratio 0.30."]}, "run_times": {"this_calculation": ["Our DFT code, revPBE relaxation in a fixed cell for the elastic constants, 5 runs (12 atoms, 150 k-points): from 4 s (1 step) to 9 s (5 steps) on 4 vCPUs (AMD EPYC), summing to 34 s."]}}